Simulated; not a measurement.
{"formula": "CsLaHgS3", "space_group": "Cmcm", "property": "electric field gradients and quadrupole couplings", "method": {"name": "r²SCAN+rVV10", "program": "dft", "known_error": "These runs use's own PAW data, which differ from the ground state's."}, "notes": ["The gradients are for atoms at rest. Vzz is the tensor's principal value of largest size. A coupling is the size of eQVzz/h, for the isotope's tabulated quadrupole moment Q (Stone, IAEA, INDC(NDS)-0833, 2021). A site's number counts its element's sites in the structure's order.", "Spin–orbit coupling is left out, which can move the gradients at and beside Hg. In our tests it moved some heavy elements' by next to nothing, and Bi's in Bi₂Se₃ by over half.", "We haven't compared a gradient at Hg with measurement, so the known error doesn't cover it.", "The remaining notes are on the crystal's structure and ground state.", "The gap in r²SCAN+rVV10 is typically 20 to 30% too narrow, by our tests."], "caution": "Some of these results are doubtful; see the notes after them.", "structure": {"cell": {"a": 4.309, "b": 15.192, "c": 11.081}, "sites": [["Cs", "4c", 0, 0.2625, 0.25], ["La", "4a", 0, 0, 0], ["Hg", "4c", 0, 0.5502, 0.25], ["S", "4c", 0, 0.9437, 0.25], ["S", "8f", 0, 0.3762, 0.5503]], "relaxed_in": "r²SCAN+rVV10", "starting_structure": "a calculated one from the Open Quantum Materials Database"}, "values": {"sites": {"Cs": {"Vzz_1e21_V_per_m2": 4.03, "asymmetry": 0.03, "isotope": "133Cs", "quadrupole_coupling_size_MHz": 0.335, "highest_NQR_line_MHz": 0.072}, "La": {"Vzz_1e21_V_per_m2": -4.44, "asymmetry": 0.72, "isotope": "139La", "quadrupole_coupling_size_MHz": 22.1, "highest_NQR_line_MHz": 4.47}, "Hg": {"Vzz_1e21_V_per_m2": -26.8, "asymmetry": 0.11, "Vzz_axis": "along c", "isotope": "201Hg", "quadrupole_coupling_size_MHz": 251, "highest_NQR_line_MHz": 126}, "S1": {"Vzz_1e21_V_per_m2": -7.52, "asymmetry": 0.87, "isotope": "33S", "quadrupole_coupling_size_MHz": 12.6, "highest_NQR_line_MHz": 7.06}, "S2": {"Vzz_1e21_V_per_m2": 13.2, "asymmetry": 0.0, "isotope": "33S", "quadrupole_coupling_size_MHz": 22.1, "highest_NQR_line_MHz": 11.0}}}, "ground_state": {"method": "r²SCAN+rVV10", "program": "dft", "energy_above_hull_meV_per_atom": 4, "magnetic_order": "none"}, "notes_on_the_results": {"notes": ["Where the asymmetry is near 1, Vzz's sign and axis say little."]}, "run_times": {"this_property": ["r²SCAN+rVV10 single point with electric field gradients (12 atoms, 120 k-points): 16 s on 4 vCPUs (Intel Xeon)."]}}